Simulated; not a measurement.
{"material": "amorphous Si₄₈Ba₂₉Nb₂₃ oxide", "nominal_atomic_percent": {"Ba": 10.27, "Nb": 8.14, "O": 64.6, "Si": 16.99}, "how_its_cells_were_made": "The learned potential PET-MAD-S 1.6 cooled 6 melts of about 99 atoms (starting temperature 3900 to 4500 K) at 86 to 99 K/ps, with its pressure corrected to DFT's, to 45% of their starting temperature, and then to 300 K in a few ps. VASP, in r²SCAN+rVV10 without spin, then relaxed each glass's atoms and volume at 0 K. Springs kept the hot anions from pairing. So fast a quench leaves more disorder than a real glass has, and the composition may really crystallise or unmix.", "cell": "Number 6 of 6. One cell's values scatter about the glass's.", "atoms_in_the_cell": {"Ba": 10, "Nb": 8, "O": 62, "Si": 16}, "structure": {"method": "A learned potential's quench, last relaxed in r²SCAN+rVV10 by our DFT code.", "cubic_cell_side_angstrom": 11.335, "positions_angstrom": {"Ba": [[6.65, 7.7, 0.41], [11.15, 3.19, 3.61], [7.16, 4.44, 2.02], [6.57, 2.48, 8.3], [8.22, 9.51, 5.89], [11.06, 2.78, 8.01], [4.47, 10.72, 3.75], [0.67, 7.77, 8.26], [3.22, 5.91, 2.46], [11.1, 7.47, 4.45]], "Nb": [[9.48, 10.39, 10.09], [5.79, 0.29, 0.24], [8.91, 5.01, 10.0], [8.66, 1.46, 5.19], [2.81, 1.68, 6.62], [2.81, 9.45, 0.37], [4.22, 9.89, 8.34], [2.08, 5.05, 5.72]], "O": [[6.78, 1.94, 10.98], [0.69, 0.94, 1.93], [7.2, 5.51, 10.25], [3.64, 4.86, 4.94], [8.08, 5.23, 6.85], [1.14, 5.25, 4.09], [8.74, 1.0, 1.18], [4.14, 3.05, 7.27], [9.58, 2.92, 5.67], [2.4, 1.82, 8.86], [9.42, 7.38, 6.27], [3.76, 0.01, 7.35], [2.32, 4.53, 11.22], [0.96, 8.84, 0.16], [11.21, 4.73, 9.99], [6.43, 8.92, 4.12], [10.91, 0.01, 11.13], [3.62, 7.94, 0.79], [8.1, 2.35, 3.39], [10.98, 9.74, 2.35], [9.62, 8.98, 0.17], [7.22, 1.18, 6.22], [3.47, 1.41, 5.01], [8.43, 11.28, 3.7], [9.64, 5.32, 3.01], [1.94, 7.12, 5.86], [4.2, 7.62, 4.59], [8.96, 3.36, 0.11], [2.18, 10.16, 2.21], [6.87, 7.48, 7.63], [0.02, 9.43, 6.16], [8.87, 0.94, 9.86], [2.94, 9.52, 9.75], [6.46, 6.47, 5.26], [9.17, 5.98, 0.49], [9.97, 0.26, 5.97], [6.32, 0.77, 2.12], [4.58, 0.36, 9.84], [5.46, 8.64, 9.6], [8.77, 3.57, 8.87], [11.01, 7.27, 1.76], [1.13, 0.61, 6.7], [2.16, 0.39, 11.09], [8.11, 9.25, 9.16], [3.66, 8.53, 7.16], [4.76, 4.58, 0.9], [1.59, 3.19, 6.12], [6.1, 9.99, 7.64], [4.41, 10.54, 0.93], [2.76, 5.32, 7.67], [0.54, 11.33, 4.24], [2.58, 9.6, 4.97], [5.51, 5.21, 7.43], [10.97, 5.33, 6.74], [3.82, 2.35, 11.17], [9.54, 6.36, 8.71], [0.6, 2.52, 11.2], [4.41, 4.32, 9.55], [7.04, 10.45, 11.26], [5.83, 6.68, 2.72], [10.63, 10.02, 8.84], [0.18, 4.74, 1.28]], "Si": [[4.12, 4.54, 7.96], [10.28, 5.79, 1.63], [6.7, 8.78, 8.58], [0.71, 0.97, 0.29], [6.71, 6.09, 6.8], [0.18, 10.96, 5.82], [7.89, 0.94, 2.56], [0.73, 4.15, 11.18], [9.54, 6.01, 7.08], [0.81, 10.83, 2.74], [5.79, 7.45, 4.14], [3.88, 3.99, 11.05], [3.19, 1.26, 10.1], [10.95, 8.74, 1.05], [3.07, 8.27, 5.62], [8.43, 1.88, 11.14]]}}, "density": {"method": "The volume that VASP's r²SCAN+rVV10 gave after the learned potential's quench.", "known_error": "It was 4% from the measured density (root mean square) in 45 oxide glasses and dense films.", "g_per_cm3": 4.06}, "thermal_conductivity": {"method": "Calculated by the harmonic theory of Allen and Feldman, in r²SCAN+rVV10 without spin, by our plane-wave PAW DFT code. That relaxed the cell's atoms again at its volume, to 0.003 eV/Å, and found its force constants by perturbation theory, at 500 eV and Γ. They were interpolated to 4×4×4 wavevectors, with the long-ranged forces of the Born charges. A mode's diffusivity sums its couplings to the others by the heat flux, and we gave that sum's delta function a Gaussian's standard deviation of 1.2 meV, which is four spacings of the lower half of the modes. The modes have Bose–Einstein statistics, and the structure is frozen at every temperature. Anharmonicity, the long free paths of sound waves, any electrons' heat and a film's interfaces are left out.", "known_error": "It usually reads low, and it failed its check on films. For about 55 bulk oxide glasses at room temperature, it gave a median 0.8 of the measured value, and 0.65 to 1.1 for eight in ten. About a quarter of those were measured as diffusivities, which we multiplied by our own heat capacities. For 19 oxide and nitride films the median was 0.8 too, but that range was 0.5 to 1.6, and it predicted the changes between one laboratory's films no better than assuming none. In–Zn and In–Ga–Zn oxides read 0.45 to 0.75, and no oxide of Hf or Zr could be checked. Other temperatures are nearly unchecked, and the cold values can be much lower still, as Si₃N₄'s was at 100 K.", "cautions": ["Some of these results are doubtful; see the notes after them."], "at_300_k_w_per_m_k": 0.558, "along_x_y_and_z_at_300_k_w_per_m_k": [0.577, 0.596, 0.5], "by_temperature_w_per_m_k": {"100 K": 0.324, "150 K": 0.417, "200 K": 0.48, "250 K": 0.524, "300 K": 0.558, "400 K": 0.604, "500 K": 0.633, "600 K": 0.652}, "notes_on_the_results": {"cautions": ["In this cell, some interpolated modes away from Γ are imaginary, and are left out."]}}, "dielectric_response": {"method": "Perturbation theory in r²SCAN+rVV10 by our DFT code, on a shifted 2×2×2 mesh, with the ions' part from the harmonic modes at Γ. One soft mode can dominate that part in a cell.", "known_error": "These weren't themselves checked against measurements. In 356 oxide cells both constants were a median 2% above those of a method in VASP, whose static constant erred by about 25% against measured oxides. That one was 1.6 to 1.8 times too high for five of nine films with much La or Zr, and only 0.4 to 0.6 of the four highest measured constants, those of Nb₂O₅, SrTa₂O₆, LaLuO₃ and a bismuth borate.", "electronic_dielectric_constant": 3.08, "static_dielectric_constant": 12.1, "mean_born_charges_e": {"Ba": 2.74, "Nb": 5.06, "O": -1.96, "Si": 3.35}}, "run_times": ["r²SCAN+rVV10 relaxation, perturbation theory with a field and Allen–Feldman sums in our DFT code (96 atoms): 426 s on 16 vCPUs (AMD EPYC)."]}